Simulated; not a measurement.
{"formula": "Mg2Pd3Pt3", "space_group": "Pmmm", "property": "optical response and colour of a metal", "method": {"name": "r²SCAN", "program": "dft", "known_error": "In our tests on 21 metals, its reflectance near 633 nm missed the measured one by 4 percentage points in the median, but by 19 to 28 in copper, TiN and AuAl₂, and in an earlier test by 38 in VN."}, "notes": ["The spectrum is that of independent particles, without local fields or spin–orbit coupling. The free electrons' damping isn't calculated, but taken as 0.1 eV. The transitions between bands are smeared by 0.1 eV, and their lifetimes, which would smooth peaks and dips, are left out.", "A reflectance is a flat surface's at normal incidence, and the colour is that of its mirror reflection in daylight. They and ε are means over polarisations. The film is free-standing and has that mean ε, and the sunlight is AM1.5G. The sphere is far smaller than the wavelength, and a value for a range is a mean over photon energy.", "The lowest plasmon is taken as the first energy at which ε₁ rises through zero with an ε₂ under 2, or under 5 if that zero is sharp. The strongest peak of energy loss can lie far higher. Over 8 eV ε₁ often grazes zero, so the plasmon can be many eV wide, and another zero could have counted. Its energy hasn't been tested against measurement."], "structure": {"cell": {"a": 3.933, "b": 3.958, "c": 7.8}, "sites": [["Mg", "2q", 0, 0, 0.2497], ["Pd", "1b", 0.5, 0, 0], ["Pd", "1d", 0.5, 0, 0.5], ["Pd", "1e", 0, 0.5, 0], ["Pt", "1g", 0, 0.5, 0.5], ["Pt", "2t", 0.5, 0.5, 0.2493]], "relaxed_in": "r²SCAN", "starting_structure": "a calculated one from the Alexandria database"}, "values": {"unscreened_plasma_energy_of_free_electrons_eV": 5.93, "least_unscreened_plasma_energy_over_polarisations_eV": 5.56, "polarisation_of_plasmon_and_onset": "along c", "lowest_plasmon_eV": 23.47, "interband_onset_eV": null, "reflectance_percent": {"450 nm": 61, "550 nm": 63, "633 nm": 62, "650 nm": 63}, "permittivity_at_633_nm": {"ε1": -8.3, "ε2": 18}, "interband_ε2": {"0.5 eV": 58, "0.75 eV": 44, "1 eV": 36, "1.25 eV": 28, "1.5 eV": 23, "2 eV": 18, "3 eV": 11, "5 eV": 5.0}, "plasmonic_quality_−ε1/ε2_at_633_nm": 0.46, "colour_CIELAB": {"L*": 83, "a*": -1, "b*": 1, "C*": 2}, "sunlight_absorbed_by_an_opaque_piece_percent": 30, "daylight_through_a_10_nm_film_percent": 23, "width_of_hyperbolic_range_eV": 0.0, "absorption_of_a_small_sphere_in_water_um2_per_um3": {"400 to 700 nm": 16, "700 to 1350 nm": 4.1}, "mean_interband_ε2_from_800_to_2500_nm": 36}, "ground_state": {"method": "r²SCAN", "program": "dft", "energy_above_hull_meV_per_atom": 4, "magnetic_order": "none"}, "notes_on_the_results": {"notes": ["The free electrons' plasma energy is 5.93 eV (5.9 along a, 5.6 along b and 6.3 along c). The plasmon is given for light polarised along c, where the crystal conducts best. That polarisation's ε₁ first rises through zero at 7.93 eV, but with an ε₂ of 2.8 that is too damped to count as a plasmon. With such a loss a zero counts only if its width is under a fifth of its energy, and this one's width is more than that energy. The lowest zero that is sharp, or has little loss, is the plasmon at 23.47 eV.", "For light polarised along c, the ε₂ of the transitions between bands is already over 1 at 0.3 eV, the lowest energy that is looked at, so no onset is given. A clear window, in which it stays under 1 just above the plasmon, is looked for only where the plasmon lies under 5 eV.", "At 633 nm, depending on the polarisation, it reflects 62% along a, 58% along b and 67% along c, a contrast of 8 points by the unrounded values.", "The absorption of a small sphere of it in water has no strong, clear peak between 0.5 and 5 eV, but rises to 92 μm² per μm³ by 5 eV. The sphere's plasmon needs ε₁ near −3.5 and a small ε₂.", "From 6.69 eV to 7.92 eV, ε₁ is negative for one polarisation and positive for another. But to count as hyperbolic it has to be larger in size than ε₂ in both, and no such range is 0.05 eV wide. Within that stretch it comes nearest at 7.21 eV, where ε is −0.13 + 3.2i along a, 0.15 + 3.4i along b and −0.14 + 3.1i along c."]}, "run_times": {"this_property": ["r²SCAN single point with independent-particle optics (8 atoms, 486 k-points, 134 bands, k·p interpolation between the k-points): 2.2 min on 4 vCPUs (AMD EPYC)."]}}